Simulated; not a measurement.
{"formula": "KHoW2O8", "space_group": "C2/c", "property": "dielectric response", "method": {"name": "r²SCAN perturbation theory, at 0 K", "program": "our DFT code", "known_error": "In our tests against measurements, in r²SCAN, electronic permittivities under 5, in transition metals' compounds, were typically 10% off (4 crystals), and static ones under 20 were 4% off (85, mostly measured at room temperature); in oxides with 4f in the core, three electronic ones were within 7% and four static ones under 30 were 1 to 22% off."}, "notes": ["The indices and the reflectance, at normal incidence, hold well below the gap and above the vibrations, and the polarisability is by Clausius and Mossotti's relation. A single permittivity is a mean over directions, and the single index and the reflectance follow from the mean electronic permittivity. The principal indices are listed lowest first, and the birefringence is their spread.", "Tensors have x along a and y in the plane of a and b, and a Born tensor is that of the atom at its site's listed position, with a row for each direction of the field. An element's sites are numbered in the structure's order.", "The listed frequencies are harmonic, at Γ and transverse, with each degenerate set given once. Stability away from Γ wasn't calculated.", "The values leave out spin–orbit coupling.", "The remaining notes are on the crystal's structure and ground state.", "Ho is calculated as trivalent, with its 4f electrons held in the core, so their moment and levels are left out. Its PAW file is pslibrary's, regenerated with an added f projector that was set by agreement with VASP.", "The gap in r²SCAN is usually too narrow, but the 4f levels that are left out, above all Pr's and Tb's, can really lie inside a wide gap, and make the real one narrower still.", "The ground state's values with spin–orbit coupling are our DFT code's without it, plus the changes that VASP finds in r²SCAN, since our DFT code can't add it with our PAW files that hold 4f electrons in the core."], "structure": {"cell": {"a": 10.626, "b": 10.318, "c": 7.532, "beta": 130.8}, "sites": [["K", "4e", 0, 0.2006, 0.25], ["Ho", "4e", 0, 0.7721, 0.25], ["W", "8f", 0.1971, 0.5005, 0.7362], ["O", "8f", 0.0235, 0.3914, 0.9701], ["O", "8f", 0.1252, 0.0816, 0.6883], ["O", "8f", 0.1916, 0.4238, 0.444], ["O", "8f", 0.2248, 0.1579, 0.1243]], "relaxed_in": "r²SCAN", "starting_structure": "a calculated one from the Materials Project"}, "values": {"static_permittivity": 12.6, "electronic_permittivity": 4.05, "ionic_permittivity": 8.52, "refractive_index": 2.01, "principal_refractive_indices": [1.97, 2.019, 2.048], "birefringence": 0.078, "reflectance_below_the_gap": 0.113, "electronic_polarisability_Å3_per_formula_unit": 18.8, "static_permittivity_tensor": [[14.3, 0, -0.9], [0, 11.4, 0], [-0.9, 0, 12.0]], "electronic_permittivity_tensor": [[4.13, 0, -0.06], [0, 3.88, 0], [-0.06, 0, 4.14]], "born_charges_e": [{"site": "K", "mean": 1.25, "tensor": [[1.14, 0, 0.1], [0, 1.41, 0], [0.1, 0, 1.19]]}, {"site": "Ho", "mean": 4.7, "tensor": [[4.44, 0, -0.21], [0, 5.43, 0], [-0.06, 0, 4.22]]}, {"site": "W", "mean": 5.7, "tensor": [[6.16, -0.28, -0.26], [0.5, 4.85, -0.52], [-0.29, -0.17, 6.08]]}, {"site": "O1", "mean": -2.38, "tensor": [[-1.9, 0.31, -0.71], [0.4, -2.33, -0.75], [-0.55, -0.75, -2.92]]}, {"site": "O2", "mean": -2.14, "tensor": [[-3.42, 1.53, -0.34], [1.45, -1.82, 0.21], [-0.41, 0.35, -1.18]]}, {"site": "O3", "mean": -2.0, "tensor": [[-2.32, -0.52, 1.58], [-0.25, -1.12, 0.26], [1.46, 0.54, -2.56]]}, {"site": "O4", "mean": -2.14, "tensor": [[-1.31, 0.29, -0.22], [0.03, -3.0, 1.18], [-0.23, 1.37, -2.12]]}], "infrared_active_frequencies_cm-1": [100, 108, 109, 111, 119, 140, 151, 157, 178, 187, 193, 232, 264, 284, 298, 304, 326, 348, 368, 372, 398, 424, 432, 436, 459, 606, 624, 733, 771, 773, 838, 884, 927], "permittivity_that_each_adds": [0.21, 0.0, 0.43, 0.59, 0.0, 0.91, 0.85, 0.23, 0.23, 0.24, 0.48, 0.0, 1.18, 0.08, 0.0, 0.1, 0.05, 0.18, 0.01, 0.59, 0.0, 0.22, 0.01, 0.0, 0.33, 0.54, 0.26, 0.26, 0.12, 0.26, 0.05, 0.08, 0.02], "other_optical_frequencies_cm-1": [72, 87, 96, 101, 113, 126, 129, 148, 151, 166, 178, 199, 215, 223, 235, 260, 281, 281, 299, 318, 345, 350, 376, 406, 416, 447, 526, 530, 680, 685, 755, 763, 773, 810, 913, 941], "highest_polar_longitudinal_frequency_cm-1": 946}, "ground_state": {"method": "r²SCAN", "program": "our DFT code", "energy_above_hull_meV_per_atom": 0, "magnetic_order_without_4f_moments": "none"}, "notes_on_the_results": {"notes": ["Of the 8.52 that the ions add to the mean permittivity, 1.18 comes from the vibration at 264 cm⁻¹ (kinetic energy 88% O and 11% W), 0.91 from that at 140 cm⁻¹ (62% K, 17% Ho and 14% W) and 0.85 from that at 151 cm⁻¹ (46% K, 30% W, 13% O and 11% Ho). The lowest vibration that adds 0.1 or more is at 100 cm⁻¹ (49% W, 34% Ho and 14% O), and adds 0.21. The polar vibrations' mean frequency, weighted by what each adds and taken over inverse squares, is 182 cm⁻¹.", "The lowest optical vibration's kinetic energy is 51% Ho and 39% W, and the highest one's 97% O.", "The structure's symmetry forbids piezoelectricity."]}, "run_times": {"this_property": ["Our DFT code, r²SCAN DFPT Γ-point phonons, permittivity and Born charges with their ground state (24 atoms, 3×3×3 k-mesh, 4×4×4 k-mesh for the field's response in a reduced basis): 12 min on 16 vCPUs (AMD EPYC)."]}}